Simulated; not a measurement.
{"formula": "SrTa2O6", "space_group": "Pnma", "property": "relaxed structure and ground state", "method": {"name": "vdW-DF-cx", "program": "VASP 6.6.1", "in_general": "The crystal is relaxed with density functional theory in VASP, a plane-wave PAW code, using vdW-DF-cx, a nonlocal van der Waals functional, with spin. DFT starts from a learned potential's guess (PET-MAD or PET-OMat) where that lies near the starting structure, and from the starting structure too where the guess goes far. A few collinear magnetic orders are tried wherever a moment survives, and the relaxation keeps the starting symmetry unless such an order lowers it. All this is at 0 K, for perfectly ordered crystals, without zero-point energy, spin–orbit coupling or a Hubbard U. VASP gives the energies, forces and stresses, and our own optimiser moves the atoms and the cell, with the stress corrected for the finite cutoff."}, "structure": {"cell": {"a": 11.033, "b": 7.635, "c": 5.605}, "sites": [["Sr", "4c", 0.0397, 0.25, 0.04], ["Ta", "8d", 0.1422, 0.5042, 0.5377], ["O", "4c", 0.1466, 0.25, 0.4665], ["O", "4c", 0.3709, 0.25, 0.1437], ["O", "8d", 0.0244, 0.5356, 0.2806], ["O", "8d", 0.2126, 0.0513, 0.862]], "relaxed_in": "vdW-DF-cx", "starting_structure": "a measured one from the Crystallography Open Database", "before_relaxation": {"space_group": "Pnma", "cell": {"a": 11.013, "b": 7.632, "c": 5.621}, "sites": [["Sr", "4c", 0.0387, 0.25, 0.0377], ["Ta", "8d", 0.1426, 0.5042, 0.5362], ["O", "4c", 0.143, 0.25, 0.469], ["O", "4c", 0.371, 0.25, 0.141], ["O", "8d", 0.025, 0.533, 0.28], ["O", "8d", 0.215, 0.049, 0.859]]}}, "values": {"volume_Å3_per_atom": 13.11, "density_g_per_cm3": 7.67, "formation_energy_eV_per_atom": -3.138, "band_gap_eV": 3.36, "least_direct_gap_eV": 3.36, "magnetic_order": "none"}, "measured": ["Measured at an unlisted temperature: a = 11.013 Å, b = 7.632 Å and c = 5.621 Å (Zhurnal Neorganicheskoi Khimii 38, 1071, 1993; COD 1534928). The relaxed volume is 0.1% smaller. In the measured cell, the relaxed fractional coordinates put every atom within 0.05 Å of its measured place."], "notes_on_the_results": {"notes": ["Relaxed SrTa₂O₆: space group Pnma, 36 atoms in the primitive cell, 13.11 Å³ per atom, 7.67 g/cm³", "Neighbours: Sr has 8 O at 2.53 to 2.67 Å [1 more O at 3.42 Å]. Ta has 6 O at 1.91 to 2.12 Å [TaO₆ octahedron, uneven bonds, angles 78 to 100°]. O1 has 2 Ta at 1.98 Å (157° apart) and 1 Sr at 2.67 Å. O2 has 2 Ta at 1.97 Å (144° apart) and 1 Sr at 2.57 Å. O3 has 2 Ta at 1.96 and 2.12 Å (102° apart) and 2 Sr at 2.53 and 2.57 Å. O4 has 2 Ta at 1.91 and 2.02 Å (138° apart) and 1 Sr at 2.63 Å. The shortest Ta–Ta distance is 3.17 Å, Sr–Ta 3.58 Å and Sr–Sr 3.94 Å.", "Formation energy: −3.138 eV per atom, from fcc Sr (space group Fm-3m), bcc Ta (space group Im-3m) and O₂ molecules.", "Magnetism: no moments survive from a start with parallel spins.", "Band gap (vdW-DF-cx): 3.36 eV, direct, at Γ."]}, "run_times": {"this_calculation": ["The learned potential PET-MAD, first guess at the structure, which DFT may not use (36 atoms): 10 s on 4 vCPUs (AMD EPYC).", "VASP, vdW-DF-cx single point, 2 runs (36 atoms): 8.7 min (48 k-points) and 14 min (12 k-points, spin-polarised, light settings) on 32 vCPUs (AMD EPYC).", "The learned potential PET-OMat, finite-difference Hessian to precondition DFT's relaxation (36 atoms): 15 s on 4 vCPUs (Intel Xeon).", "VASP, vdW-DF-cx relaxation (36 atoms, 12 k-points, 3 steps): 9.0 min on 32 vCPUs (AMD EPYC).", "VASP, vdW-DF-cx single point with band energies (36 atoms, 24 k-points, bands at 62 k-points): 16 min on 32 vCPUs (AMD EPYC).", "Together these used 26 vCPU-hours."]}}